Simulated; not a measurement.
{"formula": "Rb3CdPb4", "space_group": "Pmmn", "property": "Bader charges", "method": {"name": "r²SCAN, with Bader's analysis of the density", "program": "our DFT code", "known_error": "In our tests on over 100 crystals, our DFT code's and VASP's mean charges of an element differed by 0.01 e in the median, and by about 0.3 e at most, in perchlorates, where our DFT code's match a calculation with all the electrons."}, "notes": ["A Bader charge is not an oxidation state: in a salt it's usually smaller, and in an alloy it also counts how the atoms share the space.", "Our own script averages the atoms' charges, and gives any maximum of the density on a bond between two like atoms of a non-metal or metalloid to those atoms.", "Electrons between the atoms, as in an electride, count as an atom's unless the density has a maximum there.", "The values leave out spin–orbit coupling."], "values": {"mean_charges_e": {"Rb": 0.74, "Cd": -0.19, "Pb": -0.5}, "mean_basin_volumes_Å3": {"Rb": 34.5, "Cd": 33.6, "Pb": 50.9}}, "structure": {"origin_choice": 2, "cell": {"a": 7.267, "b": 13.812, "c": 6.823}, "sites": [["Rb", "2a", 0.25, 0.25, 0.0471], ["Rb", "4e", 0.25, 0.0048, 0.678], ["Cd", "2b", 0.25, 0.75, 0.8041], ["Pb", "4e", 0.25, 0.6331, 0.183], ["Pb", "4f", 0.0075, 0.25, 0.5406]], "relaxed_in": "r²SCAN", "starting_structure": "a calculated one from the Alexandria database"}, "ground_state": {"method": "r²SCAN", "program": "our DFT code", "energy_above_hull_meV_per_atom": 20, "magnetic_order": "none"}, "run_times": {"this_property": ["Our DFT code, r²SCAN single point with Bader charges (16 atoms, 144 k-points): 24 s on 16 vCPUs (Intel Xeon)."]}}